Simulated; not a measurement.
{"material": "amorphous SiO₂/largely crystalline HfO₂ with an oxide layer of 50% Lu and 50% V", "family": "dipole layers between amorphous silica and largely crystalline hafnia", "design": {"dopant": "V", "codopant": "Lu", "share": 50}, "added_cations_1e14_per_cm2": {"Lu": 3.63, "V": 3.63}, "method": "Learned potentials made this structure. NEP89 quenched the two films, and PET-MAD relaxed them, and then, with every mass set to 25 u, melted the middle of the stack at 5000 K, held it at 3200 K for 4.5 ps, cooled it to 1400 K in 9 ps and then to 100 K, and relaxed it. r²SCAN at 500 eV (PAW, Γ point, dipole correction) then relaxed it for up to 12 steps, towards 0.12 eV/Å. Atoms tagged 0 stayed where the potentials put them, and those tagged 2 moved as one body. The undoped stacks' and crystalline oxides' values were calculated beforehand in the DFT code, with the same PAW files. A threshold shift is the vacuum step of a blank, which is the same stack with a layer of HfO₂, less this stack's.", "check_against_measurements": "This method missed its check: for six elements, differences between mean shifts were 0.32 V off, where 0.25 was allowed and predicting no change gives 0.44. That supports a large change's direction, and not its size. The other quantities are unchecked. No measured shift was compared for Lu. No measured shift was compared for V.", "limits": "There is no silicon channel, gate metal or fixed charge, and the layer was put at the interface by hand. The potentials have no explicit long-range electrostatics. PET-MAD's energies favour large dipoles more than r²SCAN's do, so it probably exaggerates differences between layers. The slab's free faces can set its gap. The melt's height is fixed by an assumed volume for each oxide, which the added thickness mostly repeats.", "note": "This is one small glass. Its step scatters from glass to glass by 0.6 to 1.2 V, depending on the layer, so only the mean of many is a prediction. A state's shares are as the DFT code divides it among the atoms, and another division would give other shares.", "zero_of_the_shifts": "The blank only adds HfO₂ to HfO₂, which should shift nothing, yet its vacuum step lies 0.26 ± 0.05 V from that of the stack with no layer, for an unknown cause. So the zero of these shifts is unsure by about that much, and those from the blank were mostly more negative than the measured ones. This layer's mean shift is negative from the blank and positive from the stack with no layer, so the calculation doesn't show which way it moves a threshold.", "threshold_shift_of_all_cells_V": {"mean": -0.132, "standard_error": 0.076, "cells": 128, "mean_from_the_stack_with_no_layer": 0.132}, "r2SCAN": {"vacuum_step_hafnia_less_silica_eV": -0.813, "slab_gap_eV": 2.856, "highest_filled_state_shares": {"Si": 0.0, "O": 0.94, "Hf": 0.05, "Lu": 0.0, "V": 0.0}, "lowest_empty_state_shares": {"Si": 0.0, "O": 0.28, "Hf": 0.03, "Lu": 0.01, "V": 0.68}, "threshold_shift_V": -0.714, "largest_force_left_eV_per_angstrom": 0.096, "dopants": {"Lu": {"effective_coordination_number": 5.76, "oxygen_bond_angstrom": 2.251, "share_of_its_oxygens_on_Si": 0.25, "share_of_its_oxygens_on_Hf": 0.44}, "V": {"effective_coordination_number": 3.91, "oxygen_bond_angstrom": 1.706, "share_of_its_oxygens_on_Si": 0.06, "share_of_its_oxygens_on_Hf": 0.69}}, "Si_O_Si_bridges": 45, "oxygens_on_one_Si": 6, "O_O_bonds": 0}, "structure_from_the_learned_potentials": {"cell_angstrom": [10.5, 10.5, 30.0], "elements": "Si Si O O Si O Si O Si Si O O O O O O Si O O Si O O Si O O O O O Si O O O O Si O O Si Si O O Si O Si Si O O Si Si O O O O O O Si O O O O O O O Si O O Si O Si Si O O Si O O O Hf Hf O Hf Hf O Hf Hf O O O O O O Hf O O O O O O O O O Hf Hf O O O Hf Hf O O O Hf O O O O Hf O Hf O O Hf Hf O Hf Hf Hf Hf O O O O O Hf O Hf O O O O O Hf O O O Hf O O O O O Lu Lu O O O O O O V V O O V V Lu Lu O O O", "tags": "101011110001111000100001101100000001100111100011101010011100011000010001112212221112122122111221222121121112122221211122121121211122221121211122111111111111111111111111", "positions_angstrom": [[0.729, 3.453, 12.181], [3.743, 7.962, 6.391], [0.253, 7.226, 12.776], [6.683, 7.696, 8.286], [9.807, 6.151, 12.026], [1.303, 7.903, 9.675], [7.173, 10.212, 11.794], [2.711, 5.624, 9.449], [7.82, 4.75, 7.444], [2.595, 2.684, 7.72], [5.491, 1.182, 6.557], [7.711, 7.359, 16.065], [9.483, 1.328, 14.954], [2.269, 3.785, 11.913], [6.372, 9.912, 10.405], [7.615, 5.301, 8.962], [2.109, 6.927, 8.7], [10.08, 1.79, 8.557], [6.353, 6.786, 10.751], [6.416, 6.373, 9.17], [4.412, 10.348, 8.519], [3.906, 3.559, 8.04], [4.159, 0.345, 6.983], [8.596, 0.481, 11.674], [9.775, 6.442, 10.424], [9.396, 4.462, 7.281], [4.507, 2.588, 12.882], [4.358, 1.015, 10.838], [6.806, 7.455, 6.674], [1.114, 6.364, 7.568], [6.284, 1.548, 9.054], [2.072, 2.208, 9.157], [2.573, 7.153, 5.539], [4.028, 4.717, 9.16], [5.128, 5.672, 8.508], [0.097, 3.006, 10.764], [10.183, 7.886, 9.757], [6.64, 1.864, 7.488], [7.368, 5.939, 6.419], [1.517, 5.732, 14.756], [0.399, 1.006, 14.233], [10.304, 4.72, 12.548], [10.082, 10.306, 11.636], [9.496, 8.738, 6.746], [3.752, 9.564, 6.091], [1.523, 3.654, 7.047], [4.644, 0.994, 12.432], [0.62, 1.866, 9.767], [4.48, 4.11, 10.602], [0.493, 5.216, 5.351], [7.367, 8.729, 12.39], [6.892, 3.44, 7.211], [0.669, 2.356, 13.34], [9.544, 8.254, 8.307], [1.056, 6.641, 5.976], [8.274, 6.281, 12.613], [9.751, 8.907, 10.909], [0.649, 0.515, 10.645], [3.296, 7.754, 7.955], [2.926, 1.389, 6.83], [8.011, 1.134, 7.091], [0.198, 10.276, 13.139], [3.855, 3.937, 12.103], [10.473, 7.84, 5.794], [5.292, 7.533, 6.058], [9.605, 1.288, 7.063], [10.063, 10.273, 6.681], [5.331, 0.43, 9.698], [0.107, 3.94, 6.343], [7.954, 8.522, 6.204], [10.096, 2.412, 5.954], [6.914, 7.191, 12.222], [5.34, 2.264, 20.947], [0.548, 7.959, 18.54], [1.769, 4.029, 22.832], [8.489, 0.528, 24.214], [8.313, 0.616, 20.621], [4.487, 7.534, 22.638], [3.242, 0.53, 24.223], [5.903, 2.28, 23.113], [1.708, 0.01, 18.417], [3.779, 3.165, 19.988], [7.325, 5.719, 14.758], [9.74, 4.032, 22.628], [8.191, 2.56, 20.931], [9.738, 0.531, 22.632], [4.538, 2.283, 24.59], [5.724, 9.094, 21.012], [4.488, 0.534, 22.636], [0.656, 5.78, 23.114], [3.738, 10.495, 13.222], [1.94, 3.194, 18.572], [6.686, 9.878, 16.71], [9.737, 7.531, 22.629], [1.768, 7.532, 22.834], [2.592, 8.528, 16.832], [9.786, 2.283, 24.588], [7.346, 9.281, 24.638], [7.346, 5.776, 24.643], [8.716, 2.989, 15.702], [5.903, 9.28, 23.116], [7.032, 2.379, 16.522], [0.017, 7.855, 15.579], [2.095, 2.28, 24.649], [10.01, 7.586, 20.4], [7.032, 7.519, 20.141], [3.006, 1.333, 20.379], [2.096, 9.281, 24.648], [0.699, 9.258, 21.001], [3.24, 7.53, 24.225], [7.018, 0.53, 22.822], [4.488, 4.038, 22.638], [1.768, 0.53, 22.835], [2.632, 7.94, 14.22], [0.655, 2.28, 23.117], [6.728, 0.652, 19.393], [5.786, 1.054, 17.574], [5.623, 6.2, 20.85], [9.787, 9.276, 24.588], [8.492, 7.527, 24.215], [9.247, 4.194, 20.7], [7.345, 2.278, 24.637], [4.865, 0.318, 20.377], [1.05, 0.678, 20.288], [0.654, 9.279, 23.117], [9.648, 6.792, 17.044], [7.018, 4.03, 22.823], [8.273, 5.973, 20.768], [3.466, 3.816, 15.604], [8.395, 8.925, 20.726], [7.015, 7.528, 22.83], [3.24, 4.03, 24.224], [9.787, 5.778, 24.585], [8.491, 4.028, 24.213], [4.532, 2.641, 18.231], [0.517, 2.43, 21.062], [4.538, 5.781, 24.6], [4.488, 1.162, 15.902], [2.095, 5.781, 24.644], [3.752, 6.79, 20.8], [1.666, 0.718, 15.224], [9.768, 0.659, 19.411], [4.54, 9.283, 24.594], [5.901, 5.778, 23.121], [4.936, 8.033, 15.78], [4.448, 10.387, 18.502], [6.051, 7.698, 18.351], [6.234, 0.67, 12.706], [3.127, 8.192, 19.601], [5.388, 3.101, 15.018], [2.685, 2.238, 16.65], [8.696, 7.253, 18.73], [0.764, 5.59, 17.49], [8.918, 5.104, 16.047], [3.197, 5.068, 20.224], [0.352, 3.06, 16.457], [9.588, 3.866, 18.731], [2.054, 8.836, 18.337], [0.561, 3.961, 17.885], [7.531, 3.735, 14.273], [6.072, 6.794, 13.514], [1.084, 7.247, 14.342], [6.308, 8.245, 16.744], [3.423, 9.802, 15.128], [3.81, 5.954, 14.927], [5.729, 5.163, 15.664], [4.206, 5.081, 13.12], [0.376, 5.831, 20.959]]}, "structure_after_r2SCAN": {"cell_angstrom": [10.5, 10.5, 30.0], "elements": "Si Si O O Si O Si O Si Si O O O O O O Si O O Si O O Si O O O O O Si O O O O Si O O Si Si O O Si O Si Si O O Si Si O O O O O O Si O O O O O O O Si O O Si O Si Si O O Si O O O Hf Hf O Hf Hf O Hf Hf O O O O O O Hf O O O O O O O O O Hf Hf O O O Hf Hf O O O Hf O O O O Hf O Hf O O Hf Hf O Hf Hf Hf Hf O O O O O Hf O Hf O O O O O Hf O O O Hf O O O O O Lu Lu O O O O O O V V O O V V Lu Lu O O O", "tags": "101011110001111000100001101100000001100111100011101010011100011000010001112212221112122122111221222121121112122221211122121121211122221121211122111111111111111111111111", "positions_angstrom": [[0.638, 3.612, 12.122], [3.743, 7.962, 6.391], [-0.062, 7.404, 12.831], [6.683, 7.696, 8.286], [9.605, 6.262, 12.065], [1.284, 7.862, 9.7], [7.119, 10.246, 11.775], [2.708, 5.618, 9.435], [7.82, 4.75, 7.444], [2.595, 2.684, 7.72], [5.491, 1.182, 6.557], [7.26, 7.607, 16.025], [9.184, 1.625, 14.894], [2.201, 3.954, 11.978], [6.324, 9.909, 10.394], [7.615, 5.301, 8.962], [2.109, 6.927, 8.7], [10.08, 1.79, 8.557], [6.271, 6.821, 10.723], [6.416, 6.373, 9.17], [4.412, 10.348, 8.519], [3.906, 3.559, 8.04], [4.159, 0.345, 6.983], [8.488, 0.593, 11.606], [9.604, 6.592, 10.474], [9.396, 4.462, 7.281], [4.373, 2.57, 12.856], [4.308, 0.997, 10.838], [6.806, 7.455, 6.674], [1.114, 6.364, 7.568], [6.284, 1.548, 9.054], [2.072, 2.208, 9.157], [2.573, 7.153, 5.539], [4.028, 4.717, 9.16], [5.128, 5.672, 8.508], [0.114, 3.246, 10.634], [10.164, 7.962, 9.779], [6.64, 1.864, 7.488], [7.368, 5.939, 6.419], [1.224, 5.987, 14.808], [0.106, 1.231, 14.22], [10.21, 4.86, 12.519], [9.994, 10.459, 11.653], [9.496, 8.738, 6.746], [3.752, 9.564, 6.091], [1.523, 3.654, 7.047], [4.543, 0.969, 12.447], [0.601, 1.983, 9.772], [4.443, 4.132, 10.629], [0.493, 5.216, 5.351], [7.44, 8.758, 12.308], [6.892, 3.44, 7.211], [0.478, 2.471, 13.22], [9.544, 8.254, 8.307], [1.056, 6.641, 5.976], [8.058, 6.273, 12.628], [9.807, 9.099, 10.828], [0.613, 0.747, 10.793], [3.296, 7.754, 7.955], [2.926, 1.389, 6.83], [8.011, 1.134, 7.091], [-0.048, 10.422, 13.21], [3.799, 3.957, 12.121], [10.473, 7.84, 5.794], [5.292, 7.533, 6.058], [9.605, 1.288, 7.063], [10.063, 10.273, 6.681], [5.305, 0.446, 9.703], [0.107, 3.94, 6.343], [7.954, 8.522, 6.204], [10.096, 2.412, 5.954], [6.796, 7.282, 12.183], [4.553, 2.244, 20.911], [-0.104, 8.15, 18.476], [0.878, 4.052, 22.723], [7.597, 0.55, 24.104], [7.534, 0.658, 20.587], [3.596, 7.556, 22.529], [2.351, 0.553, 24.114], [5.012, 2.302, 23.004], [0.914, 0.222, 18.295], [3.08, 3.353, 20.058], [6.963, 5.916, 14.746], [8.848, 4.055, 22.518], [7.374, 2.625, 20.737], [8.847, 0.554, 22.522], [3.647, 2.306, 24.48], [4.804, 9.061, 20.874], [3.596, 0.556, 22.526], [-0.236, 5.803, 23.004], [3.593, 10.545, 13.273], [1.397, 3.421, 18.582], [6.102, 10.065, 16.769], [8.845, 7.554, 22.519], [0.877, 7.555, 22.724], [2.03, 8.746, 16.775], [8.895, 2.305, 24.478], [6.455, 9.304, 24.528], [6.454, 5.798, 24.533], [8.326, 3.195, 15.76], [5.011, 9.303, 23.006], [6.622, 2.572, 16.569], [-0.418, 8.066, 15.563], [1.204, 2.303, 24.54], [9.26, 7.65, 20.325], [6.313, 7.54, 20.063], [2.211, 1.49, 20.268], [1.205, 9.303, 24.539], [-0.121, 9.33, 20.919], [2.349, 7.553, 24.116], [6.126, 0.552, 22.713], [3.597, 4.06, 22.529], [0.876, 0.553, 22.726], [2.259, 8.23, 14.196], [-0.236, 2.302, 23.008], [5.921, 0.643, 19.398], [5.256, 1.36, 17.587], [4.883, 6.242, 20.761], [8.896, 9.299, 24.479], [7.6, 7.549, 24.105], [8.497, 4.2, 20.534], [6.453, 2.3, 24.527], [3.989, 0.332, 20.181], [0.259, 0.752, 20.195], [-0.237, 9.302, 23.007], [9.14, 7.045, 17.023], [6.127, 4.053, 22.714], [7.5, 5.972, 20.598], [3.1, 4.123, 15.624], [7.586, 8.968, 20.684], [6.123, 7.551, 22.72], [2.349, 4.052, 24.115], [8.895, 5.8, 24.476], [7.6, 4.05, 24.103], [3.989, 2.894, 18.317], [-0.341, 2.488, 20.941], [3.646, 5.804, 24.49], [4.095, 1.508, 15.858], [1.203, 5.803, 24.535], [3.107, 7.056, 20.608], [1.345, 0.981, 15.249], [8.965, 0.664, 19.343], [3.648, 9.305, 24.485], [5.009, 5.8, 23.012], [4.477, 8.219, 15.692], [3.692, 10.702, 18.22], [5.387, 7.806, 18.259], [6.121, 0.608, 12.715], [2.407, 8.672, 19.61], [5.008, 3.363, 14.969], [2.281, 2.554, 16.665], [8.047, 7.368, 18.656], [0.214, 5.822, 17.594], [8.516, 5.324, 16.032], [2.458, 5.322, 20.202], [-0.002, 3.373, 16.362], [8.986, 3.89, 18.552], [1.363, 9.086, 18.233], [0.033, 4.175, 17.863], [7.159, 3.918, 14.316], [5.838, 7.043, 13.425], [0.743, 7.502, 14.4], [5.814, 8.423, 16.707], [3.091, 10.058, 15.222], [3.489, 6.168, 14.861], [5.376, 5.443, 15.694], [4.233, 4.994, 13.242], [-0.443, 5.864, 20.853]]}, "run_times": ["melt and quench of 2 cells with the learned potential PET-MAD, 64 runs (168 atoms): 2,407 to 5,410 s each on 4 vCPUs (AMD EPYC, Intel Xeon).", "r²SCAN relaxation, 128 runs (168 atoms): 108 to 1,601 s each on 16 vCPUs (AMD EPYC, Intel Xeon).", "HSE06 single point, 4 runs (168 atoms): 664 to 1,218 s each on 16 vCPUs (AMD EPYC, Intel Xeon)."]}